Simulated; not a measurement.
{"formula": "ScN", "space_group": "Fm-3m", "property": "relaxed structure and ground state", "method": {"name": "r²SCAN", "program": "dft", "in_general": "The crystal is relaxed with density functional theory in a plane-wave PAW code, using r²SCAN, a meta-GGA functional, with spin. DFT starts from a learned potential's guess (PET-MAD or PET-OMat) where that lies near the starting structure, and from the starting structure too where the guess goes far. A few collinear magnetic orders are tried wherever a moment survives, and the relaxation keeps the starting symmetry unless such an order lowers it. All this is at 0 K, for perfectly ordered crystals, without zero-point energy, spin–orbit coupling, a Hubbard U or long-range dispersion forces."}, "values": {"volume_Å3_per_atom": 11.38, "density_g_per_cm3": 4.3, "formation_energy_eV_per_atom": -2.18, "cohesive_energy_eV_per_atom": 6.59, "band_gap_eV": 0.33, "least_direct_gap_eV": 1.29, "magnetic_order": "none"}, "structure": {"cell": {"a": 4.498}, "sites": [["Sc", "4a", 0, 0, 0], ["N", "4b", 0.5, 0.5, 0.5]], "relaxed_in": "r²SCAN", "starting_structure": "a measured one from the Crystallography Open Database", "before_relaxation": {"space_group": "Fm-3m", "cell": {"a": 4.5}, "sites": [["Sc", "4a", 0, 0, 0], ["N", "4b", 0.5, 0.5, 0.5]]}}, "measured": ["Measured at an unlisted temperature: a = 4.500 Å (Schuster and Bauer, Journal of the Less-Common Metals 109, 345, 1985; COD 1539297). The relaxed volume is 0.1% smaller."], "notes_on_the_results": {"notes": ["Relaxed ScN: space group Fm-3m, 2 atoms in the primitive cell, 11.38 Å³ per atom, 4.30 g/cm³", "Neighbours: Sc has 6 N at 2.25 Å and 12 Sc at 3.18 Å [ScN₆ octahedron]. N has 6 Sc at 2.25 Å.", "Formation energy: −2.180 eV per atom, from hcp Sc (space group P6_3/mmc, ferromagnetic in r²SCAN, unlike the real metal; the moments lower it by about 40 meV per atom) and N₂ molecules.", "Cohesive energy: 6.59 eV per atom, from free atoms. The elements' own are Sc 4.03, N 4.79. The calculated values leave out spin–orbit coupling.", "Magnetism: no moments survive from a start with parallel spins.", "Band gap (r²SCAN): 0.33 eV, indirect, from Γ to X. The least direct gap is 1.29 eV, at X."]}, "run_times": {"this_calculation": ["r²SCAN single point, 5 runs (2 atoms): from 2 s (7×7×7 k-mesh, spin-polarised) to 2 s (8×8×8 k-mesh, light settings) on 4 vCPUs (AMD EPYC), summing to 10 s.", "r²SCAN relaxation (2 atoms, 9×9×9 k-mesh, 4 steps): 2 s on 4 vCPUs (AMD EPYC).", "r²SCAN single point with band energies, 2 runs (2 atoms, 10×10×10 k-mesh): 2 s (bands at 12 k-points) and 3 s (bands at 177 k-points) on 4 vCPUs (AMD EPYC).", "Together these used 68 vCPU-seconds."]}}